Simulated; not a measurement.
{"formula": "Sc6Co5Al", "space_group": "Immm", "property": "magnetic ground state among collinear orders", "method": {"name": "r²SCAN", "program": "dft", "known_error": "On metals of V to Ni other than oxides and halides in our tests, it told rightly whether a magnet has a net moment or is an antiferromagnet in 82 of 96, made strong magnets' net moments 14% too large on average, and gave moments to 13 of 22 that have no magnetic order. Its competing phases and elements may have used any of our builds. Put on one zero, their energies agreed within 0.13 meV per atom in nine of ten, but about one magnetic run in fifty ended in another state."}, "notes": ["The moments are spins alone, and a site's is that within a sphere whose radius is about 0.4 of its atom's shortest bond.", "A label such as Sc1 counts that element's sites, in the structure's order.", "The polarisation is averaged over about 0.1 eV.", "Moments that are too large can reverse the polarisation's sign, as they do in iron.", "r²SCAN puts the magnetic metals Cr, Fe and Co too low in energy beside many of their compounds, so one that has been made can seem unstable, most of all where that element is among its competing phases.", "In our tests r²SCAN made most magnetic metals' net moments too large, a few by over half. A weak moment can be several times too large, and even a large one may not be real."], "caution": "Some of these results are doubtful; see the notes after them.", "structure": {"cell": {"a": 4.519, "b": 6.451, "c": 13.529}, "sites": [["Sc", "4g", 0, 0.2315, 0], ["Sc", "8l", 0, 0.2588, 0.3273], ["Co", "2b", 0, 0.5, 0.5], ["Co", "4i", 0, 0, 0.1668], ["Co", "4j", 0.5, 0, 0.3404], ["Al", "2c", 0.5, 0.5, 0]], "relaxed_in": "r²SCAN", "starting_structure": "a calculated one from the Alexandria database"}, "values": {"magnetic_order": "ferromagnetic", "kind_of_order_is_decided_in_this_method": true, "net_moment_μB_per_formula_unit": 2.58, "magnetisation_T": 0.15, "site_moments_μB": {"Sc1": -0.3, "Sc2": -0.32, "Co1": 1.35, "Co2": 1.32, "Co3": 1.43, "Al": -0.05}, "spin_polarisation_at_fermi_level_percent": 1, "list_of_orders": [{"order": "parallel spins", "energy_meV_per_magnetic_atom": 0}, {"order": "spins opposed in none of the Co1–Co2 pairs at 3.19 Å, half of the Co2–Co3 pairs at 3.23 Å and none at 3.26 Å", "energy_meV_per_magnetic_atom": 21}, {"order": "spins opposed in none of the Co1–Co2 pairs at 3.19 Å, all of the Co2–Co3 pairs at 3.23 Å and none at 3.26 Å", "energy_meV_per_magnetic_atom": 41}, {"order": "spins opposed in all of the Co1–Co2 pairs at 3.19 Å, none of the Co2–Co3 pairs at 3.23 Å and all at 3.26 Å", "energy_meV_per_magnetic_atom": 107}]}, "ground_state": {"method": "r²SCAN", "program": "dft", "energy_above_hull_meV_per_atom": 26}, "notes_on_the_results": {"notes": ["By their coarse meshes of k-points, the list's energies can be several meV off.", "The opposed moments on Sc are too small to count in the order's name, and over 0.5 μB they would make it ferrimagnetic.", "This is the lowest state found from 25 collinear starts. The list's distances and energies, per Co, are from rougher runs with fewer k-points, on the structure relaxed from parallel spins. With the two compared states relaxed and with the full k-points, the best other state lies 15.1 meV per Co higher. The list leaves out further states, from +42 up."]}}